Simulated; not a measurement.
{"formula": "MgGeP", "space_group": "R-3m", "property": "orbital make-up of the electronic states", "method": {"name": "r²SCAN, with Löwdin's projections of the states", "program": "our DFT code", "known_error": "In our tests on 61 crystals, our DFT code and VASP agreed within 0.05 eV on a centre and 1 point on a share nine times in ten, but another choice of orbitals often changes a share by 10 to 60% of itself, and typically moves a centre by 0.1 eV, or by 0.3 for an early metal's d and 0.7 for a metal's p."}, "notes": ["Our DFT code projects the states on free atoms' orbitals, made orthogonal by Löwdin's method, and our own script averages over energy, so counts and shares are approximate.", "A shell's centre is the mean energy of the middle 80% of its filled states, over all its element's atoms, and its marks are the means around their 10% and 90% points. Its count includes its share of the bonds, so a formally empty shell has one too.", "Energies are from the Fermi level, and states are counted down to −17 eV. A shell may have gaps between its marks, so its centre is a mean and needn't be a level. Weight in a distant band can pull a mark far out, and the centre too.", "Densities of states are of both spins, and are converged to about 5%, except beside narrow peaks and in dips. Those at the Fermi level are averaged over about 0.1 eV, so beside a steep edge they take in its tail.", "The rest of the states lies in shells that aren't named, such as most elements' outer s, or in no orbital, as between the atoms. Most metals' empty p shells aren't projected on, so their neighbours' counts and shares take in part of that weight."], "structure": {"cell": {"a": 4.255, "c": 25.859}, "sites": [["Mg", "6c", 0, 0, 0.1237], ["Ge", "6c", 0, 0, 0.3184], ["P", "6c", 0, 0, 0.2284]], "relaxed_in": "r²SCAN", "starting_structure": "a calculated one from the Alexandria database"}, "values": {"filled_shells": {"Ge 4s": {"electrons_per_atom": 1.4, "centre_eV": -9.21, "lower_mark_eV": -12.1, "upper_mark_eV": -4.6}, "Ge 4p": {"electrons_per_atom": 2.5, "centre_eV": null, "lower_mark_eV": null, "upper_mark_eV": -1.4}, "P 3p": {"electrons_per_atom": 4.6, "centre_eV": -2.69, "lower_mark_eV": -5.1, "upper_mark_eV": -1.1}}, "states_at_the_fermi_level_per_eV_per_atom": 0.041, "mean_states_per_eV_per_atom_in_ranges_from_the_fermi_level": {"−1.5 to 0 eV": 0.26, "−0.3 to 0 eV": 0.077, "0 to 0.3 eV": 0.022, "0 to 1.5 eV": 0.14}, "shares_at_the_fermi_level_percent": {"P 3p": 49, "Ge 4p": 42, "Ge 4s": 5, "the rest": 4}, "states_at_the_fermi_level_per_eV_per_atom_of_its_element": {"Ge 4s": 0.006, "Ge 4p": 0.051, "P 3p": 0.059}}, "ground_state": {"method": "r²SCAN", "program": "our DFT code", "energy_above_hull_meV_per_atom": 96, "magnetic_order": "none"}, "notes_on_the_results": {"notes": ["Part of Ge 4p lies far down, among the s bands, which pull its lower mark down to −9.8 eV, and can pull its centre too, which comes out at −4.11 eV, so neither is given as a value.", "Within 1.5 eV of the Fermi level the density of states, per eV and atom and averaged over about 0.1 eV, is highest (0.50) at the lower end of that range. Within 1.5 eV of the Fermi level it is lowest (0.021) at +0.15 eV."]}, "run_times": {"this_property": ["Our DFT code, r²SCAN single point with density of states (6 atoms, 10×10×10 k-mesh, 18×18×18 k-mesh for the density of states): 16 s on 16 vCPUs (AMD EPYC)."]}}